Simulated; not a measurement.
{"formula": "NiSi", "space_group": "C2/m", "property": "plasma frequency and Fermi velocity", "method": {"name": "r²SCAN", "program": "The DFT code and BoltzTraP2 26.3.1", "known_error": "In our tests on 28 metals, its plasma frequencies missed the measured ones by 13% in the median and were mostly too high, most of all in the magnets Fe and FeSn, at 1.7 and 2.6 times the measured."}, "notes": ["BoltzTraP2 interpolated the bands from 1132 irreducible k-points. The sums over the Fermi surface are at 300 K, without spin–orbit coupling. The plasma frequency is Drude's, unscreened. All electrons are taken to have one mean free path λ, which isn't calculated. Correlations that make electrons heavier are left out."], "structure": {"cell": {"a": 7.859, "b": 2.98, "c": 5.646, "beta": 133.56}, "sites": [["Ni", "4i", 0.0646, 0, 0.3453], ["Si", "4i", 0.2806, 0, 0.213]], "relaxed_in": "r²SCAN", "starting_structure": "a calculated one from the Alexandria database"}, "values": {"plasma_frequency_eV": 5.79, "rms_fermi_velocity_1e5_m_per_s": 7.32, "resistivity_times_mean_free_path_1e-16_ohm_m2": 10.9, "lowest_plasma_frequency_eV": 5.14, "highest_plasma_frequency_eV": 6.68, "resistivity_times_mean_free_path_along_best_axis_1e-16_ohm_m2": 8.4, "resistivity_times_mean_free_path_along_worst_axis_1e-16_ohm_m2": 13.4}, "measured": ["Measured on NiSi (Pnma): plasma energy 3.8 eV (Drude fit to optical constants)."], "ground_state": {"method": "r²SCAN", "program": "dft", "energy_above_hull_meV_per_atom": 80, "magnetic_order": "none"}, "notes_on_the_results": {"notes": ["The plasma frequency is 6.68 eV at 9° from c, 5.45 along b and 5.14 at 9° from the normal to the bc plane, with a root mean square of 5.79. On their own k-mesh, these sums have 0.29 states per eV and atom at the Fermi level.", "The resistivity times λ is 8.40 × 10⁻¹⁶ Ω m² at 15° from c, 12.4 along b and 13.4 at 15° from the normal to the bc plane, with a harmonic mean of 10.9.", "The remaining notes are on the crystal's structure and ground state.", "The crystal lies 80 meV per atom above another structure of this formula, a measured one (COD 2300558) in space group Pnma."]}, "run_times": {"this_property": ["r²SCAN single point with band energies, 2 runs (4 atoms, 900 k-points): 13 s (bands at 414 k-points) and 14 s (bands at 320 k-points) on 4 vCPUs (Intel Xeon).", "r²SCAN single point with band energies (4 atoms, 900 k-points, bands at 1,132 k-points): 10 s on 16 vCPUs (Intel Xeon).", "BoltzTraP2, band interpolation and Boltzmann transport, 2 runs (4 atoms, 2 bands): 6 s (414 irreducible k-points) and 8 s (1,132 irreducible k-points) on 4 vCPUs (AMD EPYC).", "Together these used 5.4 vCPU-minutes."]}}